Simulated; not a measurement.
{"formula": "CoMn2SiO4", "space_group": "Cm", "property": "band gap and magnetic moments under pressure", "method": {"name": "r²SCAN+U (U = 2.3 eV on Co and 1.7 eV on Mn), from cells of slightly less and more volume with the shape and atoms relaxed, at 0 K", "program": "dft", "known_error": "In our tests of r²SCAN on nine mostly stiff crystals without moments, the gap's dE/d ln V was on average 1.0 eV from the measured one and its dE/dP 7 meV per GPa, though a soft crystal's error per GPa can be many times that, and those tests say nothing of a magnet's slopes."}, "notes": ["The remaining notes are on the crystal's structure and ground state.", "In our tests on oxides, the gap in r²SCAN with a U missed measured ones by 0.5 eV on average, and was about as often too wide as too narrow.", "r²SCAN+U can choose the wrong magnetic order, or give one to a crystal that really has none.", "With a U, an order of the d orbitals can distort a crystal far more than it really does."], "caution": "The crystal's structure or ground state is in some doubt; see the notes after the results.", "structure": {"cell": {"a": 7.141, "b": 6.861, "c": 5.102, "beta": 128.57}, "sites": [["Co", "2a", 0, 0, 0], ["Mn", "4b", 0.0754, 0.2159, 0.6561], ["Si", "2a", 0.5806, 0, 0.1504], ["O", "2a", 0.5943, 0, 0.4814], ["O", "2a", 0.8579, 0, 0.2771], ["O", "4b", 0.4464, 0.1927, 0.9133]], "relaxed_in": "r²SCAN+U (U = 2.3 eV on Co and 1.7 eV on Mn)", "starting_structure": "a calculated one from the Alexandria database"}, "values": {"gap_slope_with_pressure_meV_per_GPa": 21.0, "gap_slope_with_log_volume_eV": -2.13, "least_direct_gap_slope_with_log_volume_eV": -1.88, "log_moment_slope_with_log_volume": 0.08, "hydrostatic_bulk_modulus_GPa": 102}, "ground_state": {"method": "r²SCAN+U", "program": "dft", "energy_above_hull_meV_per_atom": 372, "band_gap_eV": 0.74, "magnetic_order": "antiferromagnetic"}, "notes_on_the_results": {"notes": ["With 2% less and more volume (steps of 0.02 in ln V), and the shape and atoms relaxed, in the same magnetic order, the pressure changes by +2.09 and −1.98 GPa, which is a bulk modulus of 102 GPa. Each 1% of volume changes a by 0.25%, b by 0.10% and c by 0.52%, and the angles too.", "The r²SCAN+U gap changes by +44 meV when squeezed and by −42 meV when stretched, so dE/d ln V is −2.13 eV and dE/dP is 21.0 meV per GPa.", "The least direct gap changes by +35 meV when squeezed and by −40 meV when stretched, so its dE/d ln V is −1.88 eV and its dE/dP is 18.5 meV per GPa.", "The integral of the spin density's size, which is 1.43 μB per atom, changes by −0.16% when squeezed and by +0.16% when stretched, so d ln m/d ln V is 0.08.", "The remaining notes are on the crystal's structure and ground state.", "The crystal's relaxation began in space group Fmm2 with 8 atoms in the primitive cell, and didn't keep that symmetry.", "The lowest calculated mixture of competing phases rests on the fitted energy of Co, with which that metal's compounds are usually off by 0.1 eV for each of its atoms, and seldom by over 0.3. Alloys and other metal-rich compounds of Co are left out in r²SCAN+U, and one of them might lower the mixture.", "The pattern of the opposed spins is in doubt, since the order that was lowest in rougher runs seems to lack a change of structure by which the ground state gained.", "Against the structure on which the magnetic orders were first compared, the lowest one's relaxation strains the crystal by up to 5.1% and shifts atoms by up to 0.46 Å."]}, "run_times": {"this_property": ["r²SCAN+U relaxation in a fixed cell, 9 runs (16 atoms, 196 k-points, spin-polarised): from 27 s (2 steps) to 68 s (5 steps) on 16 vCPUs (AMD EPYC), summing to 6.8 min.", "r²SCAN+U single point with band energies, 3 runs (16 atoms, 196 k-points, bands at 55 k-points, spin-polarised): 22 to 29 s each on 16 vCPUs (AMD EPYC), summing to 78 s.", "Together these used 2.1 vCPU-hours."]}}